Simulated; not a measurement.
{"formula": "Ca2[B3O3(OH)6](OH)·3H2O", "space_group": "P-1", "property": "band gap", "method": {"name": "HSE06, without phonons or spin–orbit coupling, but for the values that name the coupling", "program": "dft"}, "notes": ["Coordinates of k are in the reciprocal axes of the conventional cell."], "values": {"band_gap_eV": 7.08, "gap_type": "indirect", "valence_top_at": "zone-boundary point k = (0.5, 0.5, −0.5)", "conduction_bottom_at": "Γ", "least_direct_gap_eV": 7.12, "least_direct_gap_at": "Γ", "band_gap_with_spin_orbit_eV": 7.08}, "structure": {"cell": {"a": 7.268, "b": 7.929, "c": 9.824, "alpha": 107.53, "beta": 110.82, "gamma": 94.74}, "sites": [["Ca", "2i", 0.0819, 0.3852, 0.328], ["Ca", "2i", 0.2418, 0.4187, 0.9652], ["H", "2i", 0.0055, 0.2464, 0.5981], ["H", "2i", 0.0764, 0.0432, 0.3771], ["H", "2i", 0.1277, 0.1302, 0.0834], ["H", "2i", 0.1504, 0.9344, 0.6488], ["H", "2i", 0.3072, 0.4933, 0.6897], ["H", "2i", 0.3379, 0.6475, 0.6272], ["H", "2i", 0.3588, 0.75, 0.9431], ["H", "2i", 0.3344, 0.0621, 0.9993], ["H", "2i", 0.3735, 0.9946, 0.572], ["H", "2i", 0.3946, 0.0705, 0.8586], ["H", "2i", 0.4134, 0.5945, 0.2983], ["H", "2i", 0.4366, 0.2966, 0.7764], ["H", "2i", 0.4679, 0.2724, 0.4607], ["B", "2i", 0.135, 0.7835, 0.0281], ["B", "2i", 0.1903, 0.7369, 0.2876], ["B", "2i", 0.3561, 0.029, 0.2876], ["O", "2i", 0.0017, 0.68, 0.3056], ["O", "2i", 0.0117, 0.869, 0.6059], ["O", "2i", 0.0812, 0.2405, 0.0706], ["O", "2i", 0.1427, 0.6694, 0.1214], ["O", "2i", 0.2168, 0.6988, 0.9102], ["O", "2i", 0.2342, 0.548, 0.609], ["O", "2i", 0.2408, 0.9692, 0.1186], ["O", "2i", 0.2581, 0.932, 0.3593], ["O", "2i", 0.3325, 0.6317, 0.3595], ["O", "2i", 0.3646, 0.2239, 0.3536], ["O", "2i", 0.3778, 0.1422, 0.9522], ["O", "2i", 0.4361, 0.0077, 0.6821], ["O", "2i", 0.4476, 0.4259, 0.8205]], "relaxed_in": "r²SCAN", "starting_structure": "a measured one from the Crystallography Open Database"}, "ground_state": {"method": "r²SCAN", "program": "dft", "energy_above_hull_meV_per_atom": 2, "band_gap_eV": 5.84, "magnetic_order": "none"}, "notes_on_the_results": {"notes": ["Spin–orbit coupling doesn't change the gap in r²SCAN on this structure, and so is taken not to change HSE06's."], "on_the_method": {"known_error": "In our tests on 19 crystals other than halides to which it gave over 6 eV, HSE06 missed the measured gap, mostly an edge of absorption, by 0.65 eV on average, and was usually too narrow."}}, "run_times": {"this_property": ["HSE06 single point with band energies (62 atoms, 12 k-points, bands at 6 k-points): 34 s on 16 vCPUs (AMD EPYC).", "r²SCAN+SOC single point with band energies (62 atoms, 36 k-points, with a search for the band edges over many further k-points): 47 s on 16 vCPUs (AMD EPYC).", "Together these used 22 vCPU-minutes.", "Of these, the runs added for a study of the band edges with spin–orbit coupling (methods run: r²SCAN+SOC) used 13 vCPU-minutes.", "A calculation may also rest on runs that weren't added for it."]}}